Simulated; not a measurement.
{"material": "ZrO2 with Y on 6.25% of the cation sites and compensating vacancies on 1.56% of the O sites, as a (001) film at 0% biaxial strain", "series": ["Fluorite oxides with 2 Y on cation sites and 1 anion vacancy, in a cell of 32 formula units, as a (001) film at 0% strain: the host changes", "ZrO2 with 2 X on cation sites and 1 anion vacancy, in a cell of 32 formula units, as a (001) film at 0% strain: the element X changes", "ZrO2 with 2n Y on cation sites and n anion vacancies, in a cell of 32 formula units, as a (001) film at 0% strain: the number n changes", "ZrO2 with 2 Y on cation sites and 1 anion vacancy, in a cell of 32 formula units, as a (001) film: the strain changes"], "method": "Plane-wave PAW DFT in our DFT code, with static nuclei, in a neutral periodic cell of 32 formula units, Zr30Y2O63. Structures were searched with the learned potential PET-MAD, which also proposed the steps, and relaxed on r²SCAN+rVV10's forces at the k-point (¼, ¼, ¼). Values in r²SCAN, PBEsol and LDA are each relaxed again in that functional, on its own lattice, and HSE06's are single points on the r²SCAN+rVV10 structures. Energies, gaps and charges are taken on four k-points that include Γ, after a search for lower electronic states, which also tries spin in the main method, and in the others if the gap is narrow. A gap is between the last filled and the first empty level there, a defect's included. The smooth cutoff is centred at 570 eV, or 510 eV in HSE06. The film is a bulk cell with no surfaces, whose plane is held at this strain from the same composition's stress-free polar phase (positive is tensile). It can stretch and shear out of that plane. The polar phase's long axis is a, its polar and spacer layers alternate along b, and its polar axis is c. Space groups are those of the pure oxides. The starting state was tested for a plateau by relaxing its atoms further, towards 0.001 eV/Å, and then its cell if they moved, and any fall of over 0.5 meV per formula unit was kept. The reversed states and any minimum on a route weren't tested so. The cations are in one fixed quasi-random arrangement. Coordinations are Hoppe's effective ones, with their weighted bond lengths. The dopants' and vacancies' sites aren't searched again in the reversed state, so it can differ in energy. Uniform reversal is a climbing elastic band on which the rows of anions along c are held in step, as is the ions' net shift along a and b. The atoms are otherwise free. A barrier is its top over the starting state. That top wasn't tested for a second unstable direction, so a lower way may lie beside it. The polarisation is half the charge that a reversal moves along c, by Berry phases. Those phases, and the images' and the reversed state's energies, are at (¼, ¼, ¼). The steepest slope is the field along c at which the band's own path would run downhill throughout. Nothing is relaxed in a field, so it only estimates the intrinsic coercive field. Real films switch by nuclei and moving walls, at lower fields. The free path holds no atoms, and its barrier depends on the cell's size. It was searched with PET-MAD, on which its way between the saddles rests. The other methods have only the saddle that is highest in the main one.", "known_errors": ["The checks against measurements give mean differences, for r²SCAN+rVV10 unless another method is named. Our marks were set beforehand. A value's is in brackets, and changes between compositions or stresses have to be within 50% of their size, with 80% going the right way.", "The polarisation by the tetragonal route, against spontaneous ones inferred from Y-doped HfO2 films: 12% off on 3 values (mark 20%). This met our marks.", "That polarisation, against √3 times the remanent one of (111) HfO2 films with Ce, Y or Zr: 2.1 times as large on 5 values (mark 20%); the changes are 46% off; 2 of 2 go the right way. This missed our marks. A remanent value counts only the part of a film that is polar and switches.", "The steepest slope of a uniform reversal's energy against its polarisation, on the route where it's least, against the coercive fields along c of (111) HfO2 films with Ce, Y or Zr: 7.7 times as large on 5 values (mark 50%). This missed our marks. Films switch by nuclei and moving walls.", "Barriers have no measured values. Other dopants weren't checked, nor the effects of vacancies or strain.", "VASP's r²SCAN+rVV10 differs by 4% on 22 barriers (of 74 meV per formula unit on average).", "In undoped crystals, on 24 barriers (of 106 meV per formula unit on average), the differences from the RPA are 5% for r²SCAN+rVV10, 7% for r²SCAN, 5% for PBEsol, 9% for LDA and 12% for HSE06.", "The free path is searched twice, the second time harder, and the lower sound one is kept. ", "Our DFT code warns that the Berry phases' mesh is coarse, but 2×2×4 k-points changed 15 polarisations by 0.3% at most.", "Another quasi-random arrangement of the dopants changed 48 uniform barriers by 11% on average, and 37 meV per formula unit at most."], "starting_state": {"r²SCAN+rVV10": {"a_b_c_A": [5.281, 5.076, 5.112], "angles_deg": [89.7, 90.0, 90.0], "volume_per_cation_site_A3": 34.26, "by_element": {"Y": {"coordination": 6.4, "bond_A": 2.261, "bader_charge_e": 2.24}, "Zr": {"coordination": 6.6, "bond_A": 2.144, "bader_charge_e": 2.69}, "O": {"coordination": 3.4, "bond_A": 2.148, "bader_charge_e": -1.35}}, "mean_anion_shifts_from_fluorite_A": {"tetragonal_along_a": 0.345, "polar_along_c": 0.269, "antipolar_along_c": 0.263}, "mean_stress_in_the_plane_GPa": 0.0}, "gap_eV": {"r²SCAN+rVV10": 3.73, "HSE06": 4.84}}, "uniform_reversal": {"by the tetragonal structure": {"motion": "The threefold oxygens go back through their fluorite sites, and the same layers end polar.", "barrier_meV_per_formula_unit": {"r²SCAN+rVV10": 31.9, "r²SCAN": 31.7, "PBEsol": 31.4, "LDA": 27.8, "HSE06": 31.4}, "polarisation_uC_per_cm2": {"r²SCAN+rVV10": 48.0, "r²SCAN": 46.2, "PBEsol": 48.8, "LDA": 50.2}, "steepest_slope_as_a_field_there_and_back_MV_per_cm": {"r²SCAN+rVV10": [7.7, 5.4], "r²SCAN": [7.7, 5.3], "PBEsol": [7.6, 5.5], "LDA": [7.4, 5.4]}, "reversed_state's_energy_meV_per_formula_unit": {"r²SCAN+rVV10": 14.4, "r²SCAN": 14.2, "PBEsol": 13.1, "LDA": 13.0}, "r²SCAN+rVV10": {"tetragonal_minimum": "yes", "anions'_mean_travel_against_the_cations_A": 0.528, "effective_charge_of_an_anion_over_that_travel_e": -1.97, "images": {"charge_switched_uC_per_cm2": [0.0, 6.3, 12.8, 19.2, 25.6, 36.2, 46.9, 57.0, 66.0, 72.8, 82.0, 89.4, 95.9], "energy_meV_per_formula_unit": [0.0, 4.8, 15.1, 23.6, 26.7, 21.4, 15.9, 21.2, 29.0, 31.7, 26.7, 18.3, 14.4], "largest_force_left_eV_per_A": 0.04}}, "top": {"r²SCAN+rVV10": {"a_b_c_A": [5.281, 5.076, 5.115], "angles_deg": [90.7, 90.0, 90.0], "volume_per_cation_site_A3": 34.27, "by_element": {"Y": {"coordination": 6.7, "bond_A": 2.267, "bader_charge_e": 2.24}, "Zr": {"coordination": 6.3, "bond_A": 2.137, "bader_charge_e": 2.69}, "O": {"coordination": 3.2, "bond_A": 2.144, "bader_charge_e": -1.35}}, "mean_anion_shifts_from_fluorite_A": {"tetragonal_along_a": 0.299, "polar_along_c": -0.127, "antipolar_along_c": -0.106}, "mean_stress_in_the_plane_GPa": 0.0}, "gap_eV": {"r²SCAN+rVV10": 4.09, "HSE06": 5.19}}}, "with the layers changing roles": {"motion": "The spacer layers turn polar as the polar ones turn into spacers. Halfway is the Pbcn structure, or the tetragonal one where the antipolar shift vanishes.", "barrier_meV_per_formula_unit": {"r²SCAN+rVV10": 34.1, "r²SCAN": 32.7, "PBEsol": 33.6, "LDA": 31.1, "HSE06": 32.4}, "polarisation_uC_per_cm2": {"r²SCAN+rVV10": 47.6, "r²SCAN": 45.6, "PBEsol": 48.3, "LDA": 49.9}, "steepest_slope_as_a_field_there_and_back_MV_per_cm": {"r²SCAN+rVV10": [7.4, 5.4], "r²SCAN": [7.3, 5.0], "PBEsol": [7.3, 5.2], "LDA": [6.9, 4.8]}, "reversed_state's_energy_meV_per_formula_unit": {"r²SCAN+rVV10": 16.5, "r²SCAN": 15.9, "PBEsol": 16.6, "LDA": 17.7}, "antipolar_shift_near_halfway_A": {"r²SCAN+rVV10": 0.01, "r²SCAN": 0.02, "PBEsol": 0.01, "LDA": 0.01}, "r²SCAN+rVV10": {"anions'_mean_travel_against_the_cations_A": 0.524, "effective_charge_of_an_anion_over_that_travel_e": -1.97, "images": {"charge_switched_uC_per_cm2": [0.0, 11.7, 27.1, 33.1, 40.4, 44.8, 48.1, 51.8, 56.6, 64.1, 72.0, 84.6, 95.2], "energy_meV_per_formula_unit": [0.0, 13.1, 27.8, 26.0, 21.7, 19.9, 19.7, 20.9, 24.5, 30.9, 34.1, 25.4, 16.5], "largest_force_left_eV_per_A": 0.03}}, "top": {"r²SCAN+rVV10": {"a_b_c_A": [5.281, 5.076, 5.116], "angles_deg": [90.2, 91.0, 90.0], "volume_per_cation_site_A3": 34.28, "by_element": {"Y": {"coordination": 6.6, "bond_A": 2.268, "bader_charge_e": 2.24}, "Zr": {"coordination": 6.3, "bond_A": 2.135, "bader_charge_e": 2.69}, "O": {"coordination": 3.2, "bond_A": 2.141, "bader_charge_e": -1.35}}, "mean_anion_shifts_from_fluorite_A": {"tetragonal_along_a": 0.301, "polar_along_c": -0.121, "antipolar_along_c": 0.12}, "mean_stress_in_the_plane_GPa": -0.5}, "gap_eV": {"r²SCAN+rVV10": 4.03, "HSE06": 5.14}}}, "across the cation planes": {"motion": "The threefold oxygens go on through a plane of cations, by the Pbcm structure. That moves charge the opposite way to the other two routes.", "barrier_meV_per_formula_unit": {"r²SCAN+rVV10": 135.7, "r²SCAN": 147.5, "PBEsol": 139.1, "LDA": 137.1, "HSE06": 167.6}, "polarisation_uC_per_cm2": {"r²SCAN+rVV10": 66.6, "r²SCAN": 67.9, "PBEsol": 66.5, "LDA": 66.8}, "steepest_slope_as_a_field_there_and_back_MV_per_cm": {"r²SCAN+rVV10": [15.4, 14.4], "r²SCAN": [15.9, 15.4], "PBEsol": [15.6, 15.0], "LDA": [16.3, 15.3]}, "reversed_state's_energy_meV_per_formula_unit": {"r²SCAN+rVV10": 2.5, "r²SCAN": 2.6, "PBEsol": 2.3, "LDA": 2.2}, "r²SCAN+rVV10": {"anions'_mean_travel_against_the_cations_A": 0.72, "effective_charge_of_an_anion_over_that_travel_e": -2.01, "images": {"charge_switched_uC_per_cm2": [0.0, 8.2, 18.7, 32.0, 48.3, 66.1, 84.4, 100.8, 114.6, 125.2, 133.2], "energy_meV_per_formula_unit": [0.0, 7.7, 35.9, 78.9, 118.5, 135.6, 118.4, 77.5, 35.3, 9.8, 2.5], "largest_force_left_eV_per_A": 0.07}}, "top": {"r²SCAN+rVV10": {"a_b_c_A": [5.281, 5.076, 4.996], "angles_deg": [90.5, 89.9, 90.0], "volume_per_cation_site_A3": 33.48, "by_element": {"Y": {"coordination": 6.1, "bond_A": 2.265, "bader_charge_e": 2.23}, "Zr": {"coordination": 6.1, "bond_A": 2.128, "bader_charge_e": 2.67}, "O": {"coordination": 3.1, "bond_A": 2.121, "bader_charge_e": -1.34}}, "mean_anion_shifts_from_fluorite_A": {"tetragonal_along_a": 0.358, "polar_along_c": 0.613, "antipolar_along_c": 0.613}, "mean_stress_in_the_plane_GPa": 0.5}, "gap_eV": {"r²SCAN+rVV10": 3.64, "HSE06": 4.67}}}}, "easiest_uniform_route": {"r²SCAN+rVV10": "by the tetragonal structure", "r²SCAN": "by the tetragonal structure or with the layers changing roles (within 2 meV)", "PBEsol": "by the tetragonal structure", "LDA": "by the tetragonal structure", "HSE06": "by the tetragonal structure or with the layers changing roles (within 2 meV)"}, "lowest_free_path_found": {"search": "PET-MAD relaxed 14 paths, towards 3 reversed states. The one that was kept, by its r²SCAN+rVV10 top, began as the route by the tetragonal structure, taken as a moving front. It has 2 high summits in PET-MAD, of which r²SCAN+rVV10 refined 1.", "barrier_meV_per_formula_unit": {"r²SCAN+rVV10": 28.0, "r²SCAN": 28.1, "PBEsol": 27.7, "LDA": 23.7, "HSE06": 28.1}, "r²SCAN+rVV10": {"barrier_eV_per_cell": 0.9, "barrier_over_the_lowest_uniform_one": 0.88, "rows_of_oxygen_at_the_top": {"under a fifth of the way": 0, "on their way": 5, "over four fifths of the way": 3}}, "top": {"r²SCAN+rVV10": {"a_b_c_A": [5.281, 5.076, 5.116], "angles_deg": [91.1, 90.1, 90.0], "volume_per_cation_site_A3": 34.28, "by_element": {"Y": {"coordination": 6.8, "bond_A": 2.276, "bader_charge_e": 2.25}, "Zr": {"coordination": 6.4, "bond_A": 2.139, "bader_charge_e": 2.69}, "O": {"coordination": 3.3, "bond_A": 2.146, "bader_charge_e": -1.35}}, "mean_anion_shifts_from_fluorite_A": {"tetragonal_along_a": 0.3, "polar_along_c": -0.134, "antipolar_along_c": -0.111}, "mean_stress_in_the_plane_GPa": 0.2}, "gap_eV": {"r²SCAN+rVV10": 4.14, "HSE06": 5.24}}}, "changes": {"from": "ZrO2 with Y on 6.25% of the cation sites and compensating vacancies on 1.56% of the O sites, stress-free", "the barrier to uniform reversal by the tetragonal structure, in meV per formula unit": {"r²SCAN+rVV10": 1.1, "r²SCAN": 0.9, "PBEsol": 1.2, "HSE06": 0.9, "methods_agree_on_the_sign": "too close to tell"}, "the barrier to uniform reversal with the layers changing roles, in meV per formula unit": {"r²SCAN+rVV10": 1.2, "r²SCAN": 0.3, "PBEsol": 1.1, "HSE06": 0.5, "methods_agree_on_the_sign": "too close to tell"}, "the barrier to uniform reversal across the cation planes, in meV per formula unit": {"r²SCAN+rVV10": 2.8, "r²SCAN": 3.1, "PBEsol": 2.8, "LDA": 3.0, "HSE06": 3.1, "methods_agree_on_the_sign": "yes"}, "the barrier on the lowest free path found, in meV per formula unit": {"r²SCAN+rVV10": 0.5, "r²SCAN": 0.3, "PBEsol": 0.9, "LDA": 1.2, "HSE06": 0.8, "methods_agree_on_the_sign": "too close to tell"}, "the polarisation that reverses by the tetragonal structure, in μC/cm²": {"r²SCAN+rVV10": 0.0, "r²SCAN": 0.0, "PBEsol": 0.0, "LDA": 0.0, "methods_agree_on_the_sign": "too close to tell"}, "the polarisation that reverses across the cation planes, in μC/cm²": {"r²SCAN+rVV10": 0.0, "r²SCAN": 0.0, "PBEsol": 0.0, "LDA": 0.0, "methods_agree_on_the_sign": "too close to tell"}}, "r²SCAN+rVV10_structure_at_the_top_by_the_tetragonal_structure": {"cell_A": [[10.561, 0.0, 0.0], [0.0, 10.153, 0.0], [-0.008, -0.131, 10.228]], "fractional_positions": {"Y": "0.9902 0.0065 0.0255; 0.2510 0.5075 0.2790", "Zr": "0.9907 0.0061 0.5288; 0.0151 0.2459 0.2776; 0.0034 0.2538 0.7753; 0.9949 0.5085 0.0285; 0.9923 0.5031 0.5237; 0.0126 0.7510 0.2736; 0.0059 0.7469 0.7763; 0.2548 0.0021 0.2747; 0.2546 0.0003 0.7707; 0.2350 0.2368 0.0097; 0.2399 0.2443 0.5282; 0.2562 0.5071 0.7781; 0.2409 0.7514 0.0236; 0.2402 0.7422 0.5273; 0.4917 0.0050 0.0250; 0.4900 0.0035 0.5253; 0.5133 0.2406 0.2826; 0.5018 0.2497 0.7781; 0.5115 0.5107 0.0147; 0.4927 0.5049 0.5233; 0.5100 0.7424 0.2750; 0.5047 0.7520 0.7717; 0.7630 0.0077 0.2820; 0.7568 0.0068 0.7765; 0.7368 0.2467 0.0321; 0.7398 0.2447 0.5319; 0.7609 0.5049 0.2768; 0.7598 0.5085 0.7767; 0.7420 0.7552 0.0246; 0.7416 0.7456 0.5242", "O": "0.1463 0.1240 0.1498; 0.1055 0.1104 0.3963; 0.1429 0.1132 0.6454; 0.1101 0.1271 0.8934; 0.1087 0.3699 0.1312; 0.1585 0.3543 0.3890; 0.0830 0.3588 0.6278; 0.1582 0.3664 0.8769; 0.1429 0.6250 0.1397; 0.1039 0.6200 0.4006; 0.1453 0.6121 0.6479; 0.1056 0.6192 0.8955; 0.0981 0.8651 0.1380; 0.1724 0.8579 0.3793; 0.0841 0.8585 0.6270; 0.1585 0.8636 0.8782; 0.3917 0.1559 0.1414; 0.3563 0.1339 0.3994; 0.3934 0.1312 0.6506; 0.3532 0.1252 0.8942; 0.4162 0.3896 0.3695; 0.3378 0.3853 0.6349; 0.3995 0.3771 0.9080; 0.4004 0.6134 0.1474; 0.3641 0.6434 0.4059; 0.3948 0.6288 0.6526; 0.3589 0.6318 0.8994; 0.3382 0.8966 0.1221; 0.4217 0.8979 0.3665; 0.3379 0.8863 0.6255; 0.4084 0.8880 0.8761; 0.6409 0.1120 0.1521; 0.6103 0.1117 0.4043; 0.6404 0.1185 0.6540; 0.5993 0.1287 0.9035; 0.5763 0.3614 0.1317; 0.6698 0.3549 0.3772; 0.5825 0.3596 0.6294; 0.6552 0.3758 0.8857; 0.6525 0.6170 0.1430; 0.6074 0.6100 0.3938; 0.6452 0.6146 0.6440; 0.6094 0.6278 0.8914; 0.5788 0.8539 0.1215; 0.6686 0.8535 0.3711; 0.5843 0.8592 0.6245; 0.6554 0.8738 0.8823; 0.8854 0.1472 0.1570; 0.8590 0.1374 0.4062; 0.8928 0.1356 0.6520; 0.8480 0.1426 0.8978; 0.8365 0.3977 0.1199; 0.9173 0.3958 0.3696; 0.8355 0.3913 0.6276; 0.9132 0.3975 0.8751; 0.8988 0.6371 0.1505; 0.8557 0.6349 0.4001; 0.8946 0.6354 0.6485; 0.8561 0.6366 0.9008; 0.8329 0.8917 0.1307; 0.9196 0.8963 0.3728; 0.8301 0.8976 0.6173; 0.9028 0.8878 0.8658"}}, "run_times": ["tighter r²SCAN+rVV10 relaxations of the phases in our DFT code, 6 runs (95 atoms): 39 to 159 s each on 8 vCPUs (AMD EPYC, Intel Xeon).", "one route's r²SCAN+rVV10 relaxations and elastic bands in our DFT code, with starts and steps from PET-MAD, 3 runs (95 atoms): 955 to 2,008 s each on 8 vCPUs (AMD EPYC, Intel Xeon).", "a search for paths with PET-MAD, and its r²SCAN+rVV10 saddles in our DFT code, 2 runs (95 atoms): 932 to 1,159 s each on 16 vCPUs (AMD EPYC).", "r²SCAN+rVV10 single points in our DFT code, with a search for lower electronic states and Bader charges (95 atoms): 1,953 s on 8 vCPUs (Intel Xeon).", "the phases, bands and saddle relaxed again in r²SCAN, in our DFT code, with steps from PET-MAD (95 atoms): 5,223 s on 8 vCPUs (Intel Xeon).", "tighter r²SCAN relaxations of the phases in our DFT code (95 atoms): 219 s on 8 vCPUs (AMD EPYC).", "r²SCAN single points in our DFT code, with a search for lower electronic states (95 atoms): 1,102 s on 8 vCPUs (Intel Xeon).", "the phases, bands and saddle relaxed again in PBEsol, in our DFT code, with steps from PET-MAD (95 atoms): 1,526 s on 8 vCPUs (Intel Xeon).", "tighter PBEsol relaxations of the phases in our DFT code (95 atoms): 369 s on 8 vCPUs (Intel Xeon).", "PBEsol single points in our DFT code, with a search for lower electronic states (95 atoms): 167 s on 8 vCPUs (AMD EPYC).", "the phases, bands and saddle relaxed again in LDA, in our DFT code, with steps from PET-MAD (95 atoms): 792 s on 8 vCPUs (AMD EPYC).", "tighter LDA relaxations of the phases in our DFT code (95 atoms): 104 s on 8 vCPUs (AMD EPYC).", "LDA single points in our DFT code, with a search for lower electronic states (95 atoms): 135 s on 8 vCPUs (AMD EPYC).", "HSE06 single points in our DFT code, with a search for lower electronic states (95 atoms): 2,809 s on 16 vCPUs (Intel Xeon).", "r²SCAN+rVV10 single points in our DFT code, with a search for lower electronic states and Berry phases (95 atoms): 2,496 s on 8 vCPUs (Intel Xeon).", "r²SCAN single points in our DFT code, with a search for lower electronic states and Berry phases (95 atoms): 3,803 s on 8 vCPUs (Intel Xeon).", "PBEsol single points in our DFT code, with a search for lower electronic states and Berry phases (95 atoms): 442 s on 8 vCPUs (Intel Xeon).", "LDA single points in our DFT code, with a search for lower electronic states and Berry phases (95 atoms): 361 s on 8 vCPUs (AMD EPYC)."]}